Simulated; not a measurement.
{"formula": "AuSbTe", "space_group": "C2/c", "property": "surface energy and band edges", "of": {"face": "(1 1 0)", "termination": "AuTe, with Sb at 0.44 Å beneath it as cut"}, "method": {"name": "r²SCAN+rVV10 on a slab, with HSE06 for the band edges that are marked so", "program": "dft", "known_error": "In our tests on ten faces, ionisation energies were on average 0.4 eV off in HSE06 and 0.8 in r²SCAN, and up to 1.1 and 1.7 too low (MgO), and seven faces' affinities 0.3 and 0.4 eV off on average, and up to 0.9 and 1.2; the surface energy is untested."}, "notes": ["The cut breaks 5.2 Au–Sb (3.12 Å) and 2.6 Au–Te (2.80 Å) bonds per nm², besides 5.2 Sb–Te (3.67 Å) and 2.6 Au–Te (3.30 Å) contacts, for the two new faces together.", "The slab is bare and stoichiometric. A learned potential (PET-OMat) chose its cut and starting positions, from which r²SCAN+rVV10 relaxed it, with its middle held. A reconstruction may have been missed.", "The values leave out spin–orbit coupling.", "The remaining notes are on the crystal's structure and ground state.", "Without spin–orbit coupling, a narrow gap in r²SCAN+rVV10 of a compound of Sb, Te, Hg or Tl can be too wide as well as too narrow."], "values": {"surface_energy_J_per_m2": 0.39, "ionisation_energy_eV": 4.83, "electron_affinity_eV": 4.6, "ionisation_energy_hse06_eV": 4.92, "electron_affinity_hse06_eV": 4.49, "gap_at_face_eV": 0.23, "tensile_surface_stress_averaged_over_directions_N_per_m": 0.2, "outer_atoms_move_out_from_slab_middle_A": {"Au": -0.44, "Te": 0.16}}, "structure": {"cell": {"a": 12.053, "b": 4.527, "c": 12.442, "beta": 106}, "sites": [["Au", "8f", 0.1282, 0.2249, 0.1273], ["Sb", "8f", 0.0296, 0.2185, 0.9045], ["Te", "8f", 0.1995, 0.1507, 0.3544]], "relaxed_in": "r²SCAN+rVV10", "starting_structure": "a calculated one from the Open Quantum Materials Database", "slab": {"atoms": 60, "thickness_A": 21.1, "surface_cell": {"a": 6.44, "b": 12.45, "gamma": 75.0}}}, "ground_state": {"method": "r²SCAN+rVV10", "program": "dft", "energy_above_hull_meV_per_atom": 0, "magnetic_order": "none"}, "run_times": {"this_property": ["The learned potential PET-OMat, first guess at the structure, which DFT may not use (12 atoms): 8 s on 4 vCPUs (AMD EPYC).", "The learned potential PET-OMat, screening and relaxations of candidate slabs, 3 runs (at most 128 atoms): from 27 s (1 face) to 4.0 min (16 faces) on 16 vCPUs (AMD EPYC), summing to 5.6 min.", "r²SCAN+rVV10 relaxation in a fixed cell (36 atoms, 8 k-points, cell with vacuum, 7 steps): 5 s on one H100 GPU.", "r²SCAN+rVV10 relaxation in a fixed cell, 2 runs (cell with vacuum, 7 steps): 18 s (12 atoms, 25 k-points) and 3.6 min (60 atoms, 4 k-points) on 16 vCPUs.", "r²SCAN+rVV10 single point, 2 runs (cell with vacuum): 4 s (36 atoms, 15 k-points) and 5 s (60 atoms, 9 k-points) on one H100 GPU.", "r²SCAN+rVV10 single point, 2 runs (12 atoms): 9 s (120 k-points) and 13 s (135 k-points) on 16 vCPUs (AMD EPYC).", "r²SCAN+rVV10 single point, 2 runs (12 atoms): 25 s (147 k-points) and 50 s (49 k-points, cell with vacuum) on 4 vCPUs.", "r²SCAN+rVV10 relaxation in a fixed cell, 6 runs (cell with vacuum): from 19 s (12 atoms, 20 k-points, 7 steps) to 2.4 min (24 atoms, 48 k-points, 11 steps) on 16 vCPUs (AMD EPYC), summing to 7.5 min.", "r²SCAN+rVV10 single point, 8 runs: from 20 s (12 atoms, 108 k-points, cell with vacuum) to 1.8 min (96 atoms, 9 k-points, cell with vacuum) on 16 vCPUs (AMD EPYC), summing to 6.5 min.", "r²SCAN+rVV10 single point, 2 runs (12 atoms, cell with vacuum): 14 s (16 k-points) and 16 s (20 k-points) on 4 vCPUs (AMD EPYC).", "r²SCAN+rVV10 single point with band energies, 3 runs (cell with vacuum): from 55 s (24 atoms, 49 k-points, bands at 26 k-points) to 4.5 min (96 atoms, 9 k-points, bands at 14 k-points) on 16 vCPUs (AMD EPYC), summing to 7.6 min.", "r²SCAN+rVV10 single point with band energies, 2 runs (12 atoms, bands at 1 k-point): 15 s (60 k-points) and 25 s (80 k-points) on 4 vCPUs (AMD EPYC).", "HSE06 single point with band energies, 3 runs (12 atoms, 60 k-points): from 58 s (bands at 17 k-points) to 63 s (bands at 16 k-points) on 16 vCPUs (AMD EPYC), summing to 3.0 min.", "HSE06 single point, 4 runs (cell with vacuum): from 34 s (12 atoms, 16 k-points) to 6.4 min (60 atoms, 4 k-points) on 16 vCPUs (AMD EPYC), summing to 11 min.", "Together these used 12 vCPU-hours and 13 s of an H100.", "These runs were for 4 cuts of its faces together."]}}